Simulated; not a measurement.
{"formula": "EuAg2SnSe4", "space_group": "I222", "property": "Mössbauer parameters", "of": {"nucleus": "119Sn"}, "method": {"name": "r²SCAN+rVV10", "program": "dft", "known_error": "In our tests its isomer shifts missed 27 measured ones by 0.12 mm/s on average, and its splittings were typically a quarter off, and too large for tin(II)."}, "notes": ["The parameters are for atoms at rest. Velocities are for the γ ray of 23.87 keV. The splitting has the sign of eQVzz, for the excited level's tabulated quadrupole moment Q of −132 mb (Stone, IAEA, INDC(NDS)-0833, 2021).", "The hyperfine field rests on the calculated magnetic order, leaves out its orbital and dipolar parts, and isn't given as a value. At Sb in Pd₂MnSb it was 15% too large (Phys. Rev. C 13, OSTI 7362589).", "The isomer shift is against CaSnO₃ or SnO₂, from the density at the nucleus by a straight line that is fitted to the measured shifts of 27 sites. How well it ranks similar crystals hasn't been tested.", "Spin–orbit coupling is left out, which can move the gradients at and beside Eu and Sn. In our tests it moved some heavy elements' by next to nothing, and Bi's in Bi₂Se₃ by over half.", "The gradients are those of the magnetic state, whose order, uneven filling of the orbitals or slight distortion can give a site a gradient or an asymmetry that the structure's symmetry forbids.", "The remaining notes are on the crystal's structure and ground state.", "r²SCAN can make the volume of a compound of divalent Eu 5% too small.", "r²SCAN puts europium's filled 4f states too high, so the real gap may be much wider than r²SCAN's.", "r²SCAN+rVV10 can choose the wrong magnetic order, or give one to a crystal that really has none."], "caution": "The crystal's structure or ground state is in some doubt; see the notes after the results.", "structure": {"cell": {"a": 7.207, "b": 7.322, "c": 7.861}, "sites": [["Ag", "4i", 0, 0, 0.3139], ["Eu", "2b", 0.5, 0, 0], ["Sn", "2d", 0, 0.5, 0], ["Se", "8k", 0.2048, 0.2981, 0.1832]], "relaxed_in": "r²SCAN+rVV10", "starting_structure": "a calculated one, made by putting other elements into a structure from the Materials Project or the Crystallography Open Database and relaxing it with the learned potential PET-OMat"}, "values": {"sites": {"Sn": {"isomer_shift_mm_per_s": 1.65, "quadrupole_splitting_mm_per_s": -0.11, "Vzz_1e21_V_per_m2": 1.3, "asymmetry": 0.45, "Vzz_axis": "along c", "contact_hyperfine_field_T": null}}}, "ground_state": {"method": "r²SCAN+rVV10", "program": "dft", "energy_above_hull_meV_per_atom": 43, "magnetic_order": "antiferromagnetic", "kind_of_order_is_decided_in_this_method": false}, "notes_on_the_results": {"notes": ["At Sn the calculation gives a contact hyperfine field of size 6.5 T.", "By Löwdin's projections, Sn's valence shell holds 1.26 s and 2.08 p electrons, of which the p orbital along the axis of Vzz holds 0.69 electrons, and the two across it 0.69 each on average. These counts move charge from anions to cations, so they compare only between sites with like neighbours, and to about 0.03 electron. In our tests an imbalance of under 0.2 electron followed the gradient poorly. In a few test crystals an s electron was worth about +3.6 mm/s of shift, and a p electron −0.4.", "The remaining notes are on the crystal's structure and ground state.", "The magnetic order is undecided, since the lowest states are too close to rank with confidence."]}, "run_times": {"this_property": ["r²SCAN+rVV10 single point with electric field gradients, 2 runs (16 atoms, spin-polarised): 88 s (240 k-points) and 3.1 min (490 k-points) on 16 vCPUs (Intel Xeon).", "r²SCAN+rVV10 single point (16 atoms, 250 k-points, spin-polarised): 2.0 min on 16 vCPUs (Intel Xeon).", "Together these used 1.8 vCPU-hours."]}}